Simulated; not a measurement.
{"material": "amorphous Al₇₆Hf₁₅Si₉ oxide", "nominal_atomic_percent": {"Al": 29.01, "Hf": 5.73, "O": 61.83, "Si": 3.44}, "how_its_cells_were_made": "The learned potential PET-MAD-S 1.6 cooled 6 melts of about 99 atoms (starting temperature 3000 to 3500 K) at 67 to 78 K/ps, with its pressure corrected to DFT's, to 45% of their starting temperature, and then to 300 K in a few ps. VASP, in r²SCAN+rVV10 without spin, then relaxed each glass's atoms and volume at 0 K. Springs kept the hot anions from pairing. So fast a quench leaves more disorder than a real glass has, and the composition may really crystallise or unmix.", "cell": "Number 2 of 6. One cell's values scatter about the glass's.", "atoms_in_the_cell": {"Al": 28, "Hf": 5, "O": 60, "Si": 4}, "structure": {"method": "A learned potential's quench, last relaxed in r²SCAN+rVV10 by our DFT code.", "cubic_cell_side_angstrom": 10.321, "positions_angstrom": {"Al": [[2.5, 2.6, 1.37], [1.85, 6.79, 5.03], [5.3, 5.92, 1.99], [3.03, 5.14, 7.45], [3.88, 7.34, 8.8], [1.7, 1.28, 5.54], [7.4, 1.08, 1.62], [1.3, 10.23, 0.52], [6.35, 0.05, 9.01], [5.99, 0.99, 4.37], [4.91, 2.88, 2.7], [3.12, 0.01, 8.2], [9.26, 9.18, 1.26], [1.28, 7.82, 7.41], [2.25, 7.86, 1.86], [9.98, 3.27, 1.21], [1.58, 2.18, 8.57], [2.21, 5.18, 2.32], [4.56, 2.11, 10.14], [6.77, 9.39, 6.3], [7.08, 4.33, 0.54], [9.82, 6.17, 0.86], [1.55, 4.68, 9.6], [6.93, 2.96, 8.38], [6.9, 7.6, 0.02], [8.87, 5.53, 8.49], [9.34, 1.5, 9.58], [3.58, 9.05, 4.21]], "Hf": [[5.29, 6.45, 5.59], [4.58, 9.54, 0.88], [7.02, 8.33, 3.45], [8.94, 1.06, 6.58], [0.32, 9.17, 4.08]], "O": [[7.69, 1.32, 8.59], [1.45, 4.18, 1.03], [3.68, 7.47, 5.1], [6.41, 1.75, 2.88], [9.83, 10.26, 10.3], [1.82, 7.85, 3.62], [0.2, 2.83, 9.83], [10.26, 8.18, 8.47], [4.64, 6.38, 7.5], [3.0, 2.87, 9.93], [6.25, 0.45, 0.46], [5.67, 9.82, 7.48], [2.59, 8.85, 0.36], [3.67, 8.97, 2.5], [2.56, 1.28, 7.08], [0.78, 8.16, 5.77], [5.37, 9.67, 4.29], [8.52, 2.15, 0.83], [8.42, 9.36, 7.09], [4.98, 2.44, 4.7], [8.11, 2.95, 6.68], [4.46, 0.53, 9.29], [6.34, 5.99, 0.51], [1.86, 6.25, 6.73], [5.95, 6.56, 3.53], [1.47, 1.27, 1.57], [6.7, 7.83, 5.57], [8.8, 5.52, 6.78], [1.87, 0.55, 9.3], [8.69, 7.55, 0.9], [7.31, 0.51, 5.38], [4.01, 4.57, 5.93], [3.26, 3.66, 2.66], [7.85, 4.27, 9.11], [5.52, 2.84, 7.33], [7.64, 9.16, 9.51], [8.12, 9.98, 2.35], [8.94, 8.17, 3.91], [2.84, 5.92, 9.18], [5.13, 8.17, 9.72], [1.05, 6.52, 1.59], [1.18, 2.92, 5.3], [5.87, 4.2, 2.05], [10.25, 1.44, 7.92], [3.56, 6.32, 1.96], [6.16, 8.35, 1.61], [10.31, 5.64, 9.5], [10.31, 0.56, 5.23], [5.99, 3.07, 9.95], [0.56, 9.15, 1.97], [7.9, 7.01, 8.7], [4.19, 1.64, 1.52], [2.42, 10.3, 4.61], [0.17, 3.11, 2.87], [9.19, 4.25, 4.62], [6.53, 4.56, 5.54], [1.38, 5.25, 4.03], [2.83, 8.58, 7.93], [8.83, 4.72, 1.22], [1.85, 3.89, 8.0]], "Si": [[0.42, 3.85, 4.24], [8.22, 4.36, 5.87], [8.68, 8.44, 8.43], [5.22, 3.5, 5.92]]}}, "density": {"method": "The volume that VASP's r²SCAN+rVV10 gave after the learned potential's quench.", "known_error": "It was 4% from the measured density (root mean square) in 45 oxide glasses and dense films.", "g_per_cm3": 4.11}, "thermal_conductivity": {"method": "Calculated by the harmonic theory of Allen and Feldman, in r²SCAN+rVV10 without spin, by our plane-wave PAW DFT code. That relaxed the cell's atoms again at its volume, to 0.003 eV/Å, and found its force constants by perturbation theory, at 500 eV and Γ. They were interpolated to 4×4×4 wavevectors, with the long-ranged forces of the Born charges. A mode's diffusivity sums its couplings to the others by the heat flux, and we gave that sum's delta function a Gaussian's standard deviation of 1.5 meV, which is four spacings of the lower half of the modes. The modes have Bose–Einstein statistics, and the structure is frozen at every temperature. Anharmonicity, the long free paths of sound waves, any electrons' heat and a film's interfaces are left out.", "known_error": "It usually reads low, and it failed its check on films. For about 55 bulk oxide glasses at room temperature, it gave a median 0.8 of the measured value, and 0.65 to 1.1 for eight in ten. About a quarter of those were measured as diffusivities, which we multiplied by our own heat capacities. For 19 oxide and nitride films the median was 0.8 too, but that range was 0.5 to 1.6, and it predicted the changes between one laboratory's films no better than assuming none. In–Zn and In–Ga–Zn oxides read 0.45 to 0.75, and no oxide of Hf or Zr could be checked. Other temperatures are nearly unchecked, and the cold values can be much lower still, as Si₃N₄'s was at 100 K.", "at_300_k_w_per_m_k": 1.14, "along_x_y_and_z_at_300_k_w_per_m_k": [1.13, 1.24, 1.04], "by_temperature_w_per_m_k": {"100 K": 0.434, "150 K": 0.681, "200 K": 0.877, "250 K": 1.03, "300 K": 1.14, "400 K": 1.28, "500 K": 1.36, "600 K": 1.41}}, "dielectric_response": {"method": "Perturbation theory in r²SCAN+rVV10 by our DFT code, on a shifted 2×2×2 mesh, with the ions' part from the harmonic modes at Γ. One soft mode can dominate that part in a cell.", "known_error": "These weren't themselves checked against measurements. In 356 oxide cells both constants were a median 2% above those of a method in VASP, whose static constant erred by about 25% against measured oxides. That one was 1.6 to 1.8 times too high for five of nine films with much La or Zr, and only 0.4 to 0.6 of the four highest measured constants, those of Nb₂O₅, SrTa₂O₆, LaLuO₃ and a bismuth borate.", "electronic_dielectric_constant": 2.98, "static_dielectric_constant": 10.3, "mean_born_charges_e": {"Al": 2.82, "Hf": 4.58, "O": -1.91, "Si": 3.26}}, "run_times": ["r²SCAN+rVV10 relaxation, perturbation theory with a field and Allen–Feldman sums in our DFT code (97 atoms): 359 s on 16 vCPUs (AMD EPYC)."]}